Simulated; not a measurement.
{"formula": "Ba", "space_group": "Im-3m", "property": "the elastic constants, and the bulk, shear and Young's moduli", "method": {"name": "small strains, starting from the crystal as relaxed in PBE", "program": "our DFT code", "run_in": "PBE", "as_run": ["Our DFT code strained the relaxed crystal, in PBE."], "in_general": "The cell is strained slightly along each independent direction, its atoms are relaxed, and the elastic constants are read from the stresses, in the ground state's own method and magnetic order. The moduli are Hill's means for a dense polycrystal at 0 K. They say how a perfect crystal gives at first, and nothing of when it yields or breaks. Our DFT code, VASP or ABINIT gives the forces and stresses, and our own scripts fit the constants to them. Outside our DFT code they also relax the atoms, and they correct VASP's stress for its cutoff."}, "notes": ["Our DFT code strained the relaxed crystal, in PBE."], "caution": "Some of these results are doubtful; see the notes after them.", "values": {"bulk_modulus_in_GPa": 9, "shear_modulus_in_GPa": 6, "Young's_modulus_in_GPa": 14}, "structure": {"cell": {"a": 5.019}, "sites": [["Ba", "2a", 0, 0, 0]], "relaxed_in": "PBE", "starting_structure": "a measured one from the Crystallography Open Database"}, "notes_on_the_results": {"notes": ["Elastic constants in GPa (atoms relaxed under strains of about 2%): C₁₁ = 11.8, C₁₂ = 7.3, C₄₄ = 10.3.", "A polycrystal, by Hill's mean: bulk modulus 8.8 GPa, shear modulus 5.6 GPa, Young's modulus 13.9 GPa, Poisson's ratio 0.24. The crystal is so anisotropic that the mean is only a rough guide, since Reuss's and Voigt's bounds put the shear modulus between 4.2 and 7.0 GPa."]}, "run_times": {"this_calculation": ["Our DFT code, PBE relaxation in a fixed cell for the elastic constants, 2 runs (1 atom, 19×19×19 k-mesh, 1 step): 7 s each on 4 vCPUs (AMD EPYC)."]}}